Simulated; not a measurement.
{"what": "The passage of one Zn atom through monolayer 1H-MoTe₂ with one Mo vacancy.", "series": ["Metals through monolayer 1H-MoTe₂ with one Mo vacancy (the metal changes)", "Zn through openings in monolayer 1H-MoTe₂ (the opening changes)", "Zn through sheets with one metal vacancy (the sheet changes)"], "method": "Plane-wave PAW DFT in our DFT code, with a smooth cutoff about 450 eV, Gaussian smearing of 0.01 eV, a dipole correction and a search for lower electronic states at each minimum and top. Structures, and every value that names no other method, are from r²SCAN+rVV10 on Γ alone, at its own lattice constant. The values of HSE06+rVV10, rev-vdW-DF2, RPBE are single points at those structures, and not their own minima or saddles. HSE06's rVV10 has our DFT code's own fitted damping. RPBE has no dispersion. Each value under energies includes the change that r²SCAN+rVV10 gave on a Γ-centred 3×3 k-mesh. The periodic cell is neutral, with one guest, and the sheet free-standing, with no substrate, metal film or field. Energies are static, with no zero-point or thermal terms, and with collinear spin and no spin–orbit coupling.", "search": "The learned potential PET-MAD-S 1.6 proposed the structures: it dropped the atom on up to ten spots of each face (or of one, where they're alike) and put it at 16 random places in the sheet, all within 2.6 Å of the defect's middle, and relaxed 2 ways through, of which 1 had its minima relaxed in DFT. The minima and tops given here were then relaxed in r²SCAN+rVV10, with every atom free and the cell fixed, the tops by a climbing elastic band. The atom was also dropped into the widest channel in r²SCAN+rVV10 itself. The path is the lowest over all those hops, which may be joined through copies by symmetry. Hops that looked far lower than the highest weren't climbed. No path was tried on which the atom stays behind in place of one of the sheet's, so a lower route may exist. The landings and the path were chosen on the coarser k-mesh. In choosing the deepest minimum, one more within 0.15 eV of the lowest was also compared on the finer one.", "lab_check": "The barriers are unchecked, as we found no measured one for a metal's passage through a known opening. Against related measurements, mostly on supported sheets or bulk crystals, r²SCAN+rVV10 missed two of our marks. Taking a top under the free atom's energy plus 0.3 eV as passable, it gave 4 of 5 reported outcomes (3 of them inferred with DFT's help), but not the only one that was blocked, Au at bilayer silica. For K on graphene it gave a binding 46% (0.46 eV) stronger, and a height just over 7% lower, than those on graphite, against marks of 25% and 7%. It met our marks on 6 bond lengths in graphene's holes (1.2% off on average; 4 are EXAFS fits of N-doped carbon powders) and on adatoms' sites and magnetism (5 of 6 right, but not Co's site).", "known_errors": "The search can miss a lower path or minimum. A second one, with other random starts and twice the effort, moved 5 of 58 random cases' barriers by over 0.1 eV: one down by 0.4 eV (53%), and four up by 8 to 14%. Another learned potential led DFT to a barrier over 0.1 eV lower in 2 of 27 (by 4 to 5%), and to such a deeper minimum in 1 of 28 (by 7% of its binding). Cells about twice as large moved 10 barriers by 0.05 eV on average (1.5% of their mean, but 45% of the smallest), and their binding energies by up to 7%, though the cases that depend most on the k-mesh weren't among them. In 4 cases VASP, on the same structures, differed by up to 0.02 eV in the barrier (at most 8%) and up to 0.13 eV in the binding energy (29% of that one).", "definitions": "A minimum counts if the guest has pulled none of the sheet's atoms from its place and lies within 3.4 Å of the defect's axis, or else only where no other was found. A landing is the lowest such one that an atom dropped from that side relaxed into, which can lie within the sheet, or at which the proposed paths stopped at over 2.3 Å from the middle on that side, if the way from there has the same top. A barrier is the path's top over that landing, so it leaves out the energy to get away again afterwards. The binding energy is the free atom's and the empty sheet's, less that of the deepest minimum that counts, which needn't lie on the path. A height is over the sheet's middle plane, as that lies about the atom. The solid metal is hcp Zn.", "empty_sheet": {"cell": "Te42Mo20", "unstrained_lattice_constant_A": 3.54, "faces_are_alike": true, "widest_straight_channel_radius_to_the_nuclei_A": 2.06, "cell_moment_muB": {"r²SCAN+rVV10": 4.0, "HSE06+rVV10": 4.0, "rev-vdW-DF2": 4.0, "RPBE": 4.0}, "highest_filled_and_lowest_empty_level_from_the_upper_vacuum_eV": {"r²SCAN+rVV10": [-4.87, -4.43], "HSE06+rVV10": [-5.09, -4.28]}, "about": "This is the lowest form that was found from starts near the plain cut. One whose atoms have hopped to other sites could be lower.", "largest_move_as_the_opening_relaxed_A": 0.32}, "free_atom_moment_muB": {"r²SCAN+rVV10": 0.0, "HSE06+rVV10": 0.0, "rev-vdW-DF2": 0.0, "RPBE": 0.0}, "outcome": "A trap lies on the path, out of which the atom has to climb about 2.2 eV in r²SCAN+rVV10, more than the barrier from above.", "energies": {"barrier_from_above_eV": {"r²SCAN+rVV10": 0.41, "HSE06+rVV10": 0.37, "rev-vdW-DF2": 0.19, "RPBE": 0.05}, "binding_energy_eV": {"r²SCAN+rVV10": 2.38, "HSE06+rVV10": 2.54, "rev-vdW-DF2": 1.64, "RPBE": 1.23}, "top_over_the_free_atom_eV": {"r²SCAN+rVV10": -0.17, "HSE06+rVV10": -0.2, "rev-vdW-DF2": -0.13, "RPBE": 0.1}, "top_over_the_deepest_minimum_eV": {"r²SCAN+rVV10": 2.21, "HSE06+rVV10": 2.34, "rev-vdW-DF2": 1.52, "RPBE": 1.33}, "deepest_minimum_over_the_solid_metal_eV": {"r²SCAN+rVV10": -0.69}, "top_over_the_solid_metal_eV": {"r²SCAN+rVV10": 1.52}, "deepest_minimum_over_an_adatom_on_the_perfect_sheet_eV": {"r²SCAN+rVV10": -2.17, "HSE06+rVV10": -2.28, "rev-vdW-DF2": -1.5, "RPBE": -1.36}, "top_over_an_adatom_on_the_perfect_sheet_eV": {"r²SCAN+rVV10": 0.04, "HSE06+rVV10": 0.05, "rev-vdW-DF2": 0.02, "RPBE": -0.03}}, "agreement": {"barrier_from_above": "The 4 functionals span 0.36 eV (88% of r²SCAN+rVV10's value), and agree on the sign.", "binding_energy": "The 4 functionals span 1.31 eV (55% of r²SCAN+rVV10's value), and agree on the sign.", "top_over_the_free_atom": "The 4 functionals span 0.30 eV (176% of r²SCAN+rVV10's value), and differ in sign."}, "landing_from_above": {"height_A": 3.51, "nearest_neighbours_A": {"Te": [2.66, 2.88, 2.89]}, "guest_hirshfeld_moment_muB": 0.15, "guest_bader_charge_e": 0.29, "largest_move_of_a_sheet_atom_A": 0.17, "cell_moment_muB": {"r²SCAN+rVV10": 4.0, "HSE06+rVV10": 4.0, "rev-vdW-DF2": 4.0, "RPBE": 4.0}, "highest_filled_and_lowest_empty_level_from_the_upper_vacuum_eV": {"r²SCAN+rVV10": [-4.71, -4.24], "HSE06+rVV10": [-4.89, -4.09]}}, "deepest_minimum": {"height_A": 0.0, "nearest_neighbours_A": {"Te": [2.74, 2.74, 2.75, 2.75, 2.89, 2.89]}, "guest_hirshfeld_moment_muB": 0.06, "guest_bader_charge_e": 0.57, "largest_move_of_a_sheet_atom_A": 0.41, "cell_moment_muB": {"r²SCAN+rVV10": 4.0, "HSE06+rVV10": 4.0, "rev-vdW-DF2": 4.0, "RPBE": 4.0}, "highest_filled_and_lowest_empty_level_from_the_upper_vacuum_eV": {"r²SCAN+rVV10": [-4.79, -4.48], "HSE06+rVV10": [-5.01, -4.4]}}, "top_of_the_path": {"height_A": 4.8, "nearest_neighbours_A": {"Te": [3.66, 3.67]}, "guest_hirshfeld_moment_muB": 0.0, "guest_bader_charge_e": 0.01, "largest_move_of_a_sheet_atom_A": 0.03, "cell_moment_muB": {"r²SCAN+rVV10": 4.0, "HSE06+rVV10": 4.0, "rev-vdW-DF2": 4.0, "RPBE": 4.0}, "highest_filled_and_lowest_empty_level_from_the_upper_vacuum_eV": {"r²SCAN+rVV10": [-4.96, -4.49], "HSE06+rVV10": [-5.16, -4.33]}, "energy_of_bending_the_sheet_alone_eV": 0.0}, "path": {"about": "From above to below, in r²SCAN+rVV10, without the finer mesh. Energies count from the landing from above, and the images' include the smearing's entropy.", "steps": [{"minimum_eV": 0.0, "height_A": 3.51, "nearest_neighbours_A": {"Te": [2.66, 2.88, 2.89]}}, {"hop": "climbed", "top_eV": 0.38, "images_height_A": [3.51, 3.76, 4.05, 4.52, 4.52, 4.33, 3.97, 3.71, 3.46], "images_eV": [0.0, 0.09, 0.21, 0.38, 0.38, 0.33, 0.17, 0.06, 0.02], "images_cell_moment_muB": [4.0, 4.0, 4.0, 4.0, 4.0, 4.0, 4.0, 4.0, 2.0]}, {"minimum_eV": 0.02, "height_A": 3.46, "nearest_neighbours_A": {"Te": [2.63, 2.81, 2.81]}}, {"hop": "climbed", "top_eV": 0.41, "images_height_A": [3.46, 4.21, 4.8, 4.43, 3.83, 3.68, 2.93, 1.5, 0.0], "images_eV": [0.02, 0.28, 0.41, 0.33, 0.11, 0.37, -0.04, -1.39, -1.81], "images_cell_moment_muB": [2.0, 4.0, 4.0, 4.0, 4.0, 4.0, 2.0, 2.0, 4.0], "its_dips_relaxed": [{"minimum_eV": 0.0, "height_A": 3.51, "nearest_neighbours_A": {"Te": [2.66, 2.88, 2.88]}}]}, {"minimum_eV": -1.81, "height_A": 0.0, "nearest_neighbours_A": {"Te": [2.74, 2.74, 2.75, 2.75, 2.89, 2.89]}}, {"hop": "a copy of another by symmetry", "top_eV": 0.41, "images_height_A": [-0.0, -1.5, -2.93, -3.68, -3.83, -4.43, -4.8, -4.21, -3.46], "images_eV": [-1.81, -1.39, -0.04, 0.37, 0.11, 0.33, 0.41, 0.28, 0.02], "images_cell_moment_muB": [4.0, 2.0, 2.0, 4.0, 4.0, 4.0, 4.0, 4.0, 2.0], "its_dips_relaxed": [{"minimum_eV": 0.0, "height_A": -3.51, "nearest_neighbours_A": {"Te": [2.66, 2.88, 2.88]}}]}, {"minimum_eV": 0.02, "height_A": -3.46, "nearest_neighbours_A": {"Te": [2.63, 2.81, 2.81]}}, {"hop": "a copy of another by symmetry", "top_eV": 0.38, "images_height_A": [-3.46, -3.71, -3.97, -4.33, -4.52, -4.52, -4.05, -3.76, -3.51], "images_eV": [0.02, 0.06, 0.17, 0.33, 0.38, 0.38, 0.21, 0.09, 0.0], "images_cell_moment_muB": [2.0, 4.0, 4.0, 4.0, 4.0, 4.0, 4.0, 4.0, 4.0]}, {"minimum_eV": 0.0, "height_A": -3.51, "nearest_neighbours_A": {"Te": [2.66, 2.88, 2.89]}}], "crosses_this_far_from_the_axis_A": 0.3}, "structures": {"about": "Cartesian positions in Å, from r²SCAN+rVV10, of the guest and of 24 of the sheet's atoms about its way.", "cell": [[15.928, 3.065, 0.0], [-10.619, 12.261, 0.0], [0.0, 0.0, 18.0]], "empty": ["Te 1.80 -1.00 1.67", "Te 1.80 -1.00 -1.67", "Mo -1.86 3.22 0.00", "Te 0.00 1.91 1.51", "Te 0.00 1.90 -1.51", "Mo 3.71 -0.03 0.00", "Mo 1.85 3.23 0.00", "Te 3.54 2.03 1.79", "Te 3.54 2.03 -1.79", "Te -3.57 -4.09 1.83", "Te -3.57 -4.09 -1.83", "Te -5.37 -1.05 1.85", "Te -5.37 -1.05 -1.85", "Mo -1.83 -3.14 0.00", "Te 0.00 -4.06 1.80", "Te 0.00 -4.06 -1.80", "Mo -3.72 -0.03 0.00", "Te -1.80 -1.00 1.67", "Te -1.80 -1.00 -1.67", "Te -3.55 2.03 1.79", "Te -3.55 2.03 -1.79", "Mo 1.83 -3.14 0.00", "Te 3.58 -4.09 1.83", "Te 3.57 -4.09 -1.83"], "landing_from_above": ["Zn 0.01 3.66 3.52", "Te 1.80 -1.05 1.71", "Te 1.77 -1.00 -1.69", "Mo -1.82 3.20 0.03", "Te 0.00 1.86 1.56", "Te 0.00 2.02 -1.63", "Mo 3.66 -0.03 0.01", "Mo 1.82 3.20 0.03", "Te 3.54 2.03 1.80", "Te 3.52 2.04 -1.77", "Te -3.57 -4.10 1.82", "Te -3.57 -4.09 -1.83", "Te -5.36 -1.06 1.85", "Te -5.35 -1.05 -1.84", "Mo -1.82 -3.15 -0.01", "Te 0.01 -4.08 1.79", "Te 0.00 -4.07 -1.81", "Mo -3.67 -0.05 0.01", "Te -1.80 -1.05 1.71", "Te -1.77 -1.01 -1.68", "Te -3.54 2.02 1.79", "Te -3.52 2.03 -1.76", "Mo 1.82 -3.15 -0.01", "Te 3.57 -4.10 1.81", "Te 3.57 -4.09 -1.84"], "deepest_minimum": ["Zn 0.26 0.14 0.00", "Te 1.88 -1.14 1.80", "Te 1.88 -1.13 -1.80", "Mo -1.84 3.24 0.00", "Te -0.04 2.20 1.80", "Te -0.04 2.20 -1.80", "Mo 3.66 -0.04 0.00", "Mo 1.79 3.20 0.00", "Te 3.51 2.03 1.78", "Te 3.51 2.03 -1.78", "Te -3.58 -4.11 1.86", "Te -3.58 -4.11 -1.86", "Te -5.36 -1.05 1.86", "Te -5.36 -1.05 -1.86", "Mo -1.87 -3.22 0.00", "Te 0.02 -4.09 1.78", "Te 0.02 -4.09 -1.78", "Mo -3.72 -0.03 0.00", "Te -1.79 -1.04 1.66", "Te -1.79 -1.04 -1.66", "Te -3.53 2.04 1.78", "Te -3.53 2.04 -1.78", "Mo 1.89 -3.21 0.00", "Te 3.60 -4.15 1.84", "Te 3.60 -4.15 -1.84"], "top_of_the_path": ["Zn -0.02 -0.45 4.80", "Te 1.81 -1.00 1.66", "Te 1.80 -0.99 -1.66", "Mo -1.85 3.21 0.00", "Te 0.00 1.92 1.53", "Te 0.00 1.91 -1.52", "Mo 3.72 -0.03 0.00", "Mo 1.85 3.22 0.00", "Te 3.54 2.03 1.79", "Te 3.54 2.04 -1.79", "Te -3.57 -4.09 1.83", "Te -3.57 -4.09 -1.83", "Te -5.37 -1.05 1.85", "Te -5.37 -1.05 -1.86", "Mo -1.83 -3.15 0.00", "Te 0.00 -4.06 1.80", "Te 0.00 -4.06 -1.80", "Mo -3.72 -0.03 0.00", "Te -1.81 -0.99 1.66", "Te -1.81 -0.99 -1.66", "Te -3.55 2.03 1.79", "Te -3.55 2.03 -1.79", "Mo 1.84 -3.15 0.00", "Te 3.58 -4.09 1.83", "Te 3.58 -4.09 -1.83"]}, "run_times": ["relaxation with r²SCAN+rVV10 in our DFT code (3 atoms): 9 s on 8 vCPUs (AMD EPYC).", "starting structures, relaxed by the learned potential PET-MAD-S 1.6 (62 atoms): 40 s on 4 vCPUs (AMD EPYC).", "r²SCAN+rVV10 relaxations in our DFT code, with searches for lower electronic states, 30 runs (62 to 63 atoms): 270 to 4,215 s each on 16 vCPUs (AMD EPYC, Intel Xeon).", "a search for resting places and paths, by the learned potential PET-MAD-S 1.6 (63 atoms): 209 s on 8 vCPUs (Intel Xeon).", "r²SCAN+rVV10 climbing elastic band in our DFT code, with a search for lower electronic states at its top, 2 runs (63 atoms): 3,070 to 5,209 s each on 16 vCPUs (AMD EPYC).", "single points in our DFT code, with searches for lower electronic states, by r²SCAN+rVV10, rev-vdW-DF2, RPBE, 6 runs (1 to 63 atoms): 27 to 3,069 s each on 16 vCPUs (AMD EPYC, AMD EPYC 9755, Intel Xeon).", "HSE06+rVV10 single point in our DFT code, started from r²SCAN+rVV10's, with searches for lower electronic states, 3 runs (63 atoms): 83 to 122 s each on one H100.", "single points in our DFT code, with searches for lower electronic states, by r²SCAN+rVV10 (62 atoms): 376 s on 16 vCPUs (Intel Xeon).", "HSE06+rVV10 single point in our DFT code, started from r²SCAN+rVV10's, with searches for lower electronic states, 2 runs (1 to 62 atoms): 12 to 86 s each on one H200.", "r²SCAN+rVV10 relaxation of the solid metal in our DFT code (2 atoms): 20 s on 8 vCPUs (AMD EPYC)."]}